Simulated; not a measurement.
{"formula": "Y2FeNi3Ge4", "space_group": "P-4m2", "property": "altermagnetism and spin splitting", "method": {"name": "r²SCAN", "program": "dft", "known_error": "Its classing of a given order agreed with a second analysis for all 137 antiferromagnets in our tests, so it is as sure as the calculated order and structure."}, "notes": ["In the calculated order, spins are opposed in all of the Fe–Fe pairs at 4.04 Å and in none at 5.71 Å. The real crystal's pattern can be another.", "The remaining notes are on the crystal's structure and ground state.", "r²SCAN puts the magnetic metals Cr, Fe and Co too low in energy beside many of their compounds, so one that has been made can seem unstable, most of all where that element is among its competing phases.", "r²SCAN can give a metal moments that are too large, or that the real one lacks, and can choose the wrong order."], "structure": {"cell": {"a": 4.037, "c": 9.815}, "sites": [["Y", "2g", 0, 0.5, 0.253], ["Fe", "1a", 0, 0, 0], ["Ni", "1b", 0.5, 0.5, 0], ["Ni", "2g", 0, 0.5, 0.6243], ["Ge", "1c", 0.5, 0.5, 0.5], ["Ge", "1d", 0, 0, 0.5], ["Ge", "2g", 0, 0.5, 0.8641]], "relaxed_in": "r²SCAN", "starting_structure": "a calculated one from the Alexandria database"}, "values": {"is_altermagnet": false, "largest_spin_moment_within_a_sphere_μB": 2.67}, "ground_state": {"method": "r²SCAN", "program": "dft", "energy_above_hull_meV_per_atom": 20, "magnetic_order": "antiferromagnetic"}, "notes_on_the_results": {"notes": ["It isn't an altermagnet, since a translation takes one spin's atoms to the other's, which makes the two spins' bands the same at every k-point. None of the orders that were searched is one."]}}